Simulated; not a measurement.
{"formula": "BiInO3", "space_group": "Pna2_1", "property": "large polarons", "method": {"name": "r²SCAN, by Fröhlich's model and Feynman's solution of it, from the band masses, the Born charges and the vibrations at Γ", "program": "dft", "known_error": "In our tests on six simple semiconductors and halides, the electrons' coupling lay within 20% of the value that follows from measurements in five (listed by Devreese, arXiv:cond-mat/0004497) and was half of it in CuCl (whose measured phonon we took from memory), and holes, edges of d or f bands and compounds of Pb, Bi or Po weren't tested."}, "notes": ["Spin–orbit coupling is left out. Where an edge is made of the levels of Bi or In, other than s levels, it can change that carrier's mass severalfold, and the other values change with the mass.", "Masses are in electron masses, at the polar phonons' energy from each band edge, and α is the Fröhlich coupling. The model leaves out short-range forces, which can trap a carrier whatever its α.", "Here k is in the reciprocal vectors of the cell that is given.", "The remaining notes are on the crystal's structure and ground state.", "With spin–orbit coupling a gap in r²SCAN is usually too narrow, so it needn't be nearer the real one than the gap without."], "values": {"electron_frohlich_coupling": 2.78, "electron_polaron_binding_meV": 152, "electron_polaron_mass_m_e": 2.2, "hole_frohlich_coupling": null, "hole_polaron_binding_meV": null, "hole_polaron_mass_m_e": null, "mean_longitudinal_polar_phonon_meV": 52}, "structure": {"cell": {"a": 5.964, "b": 5.624, "c": 8.437}, "sites": [["Bi", "4a", 0.062, 0.0049, 0], ["In", "4a", 0.0023, 0.5024, 0.2208], ["O", "4a", 0.0457, 0.6109, 0.4619], ["O", "4a", 0.1671, 0.163, 0.2253], ["O", "4a", 0.2046, 0.1971, 0.6427]], "relaxed_in": "r²SCAN", "starting_structure": "a calculated one from the Materials Project"}, "ground_state": {"method": "r²SCAN", "program": "dft", "energy_above_hull_meV_per_atom": 29, "magnetic_order": "none"}, "notes_on_the_results": {"notes": ["ε∞ is 5.44 and ε₀ is 44.7, and 1/ε∞ − 1/ε₀, as a mean over directions, is 0.158. The longitudinal polar modes that screen most lie between 28 and 72 meV.", "Electrons, at a point near k = (0.5, 0.5, 0.38): the conductivity mass is 1.1, and α uses ⟨√m⟩² = 1.1. Summed over the polar modes, α is 2.78, and with a mean phonon of 53 meV the length √(ħ/2mω) is 7.9 Å. The polaron is bound by 152 meV, and its mass is 2.2. With the band's anisotropy, the coupling adds to the polaron's mass, to first order, as α = 3.31 would in a round band. By direction and band, the masses run from about 0.56 to 2.7 or more, so one mass stands for them only roughly. The band is no ellipsoid, and by a rough estimate its warping could change the polaron's mass by a tenth to a fifth. Another valley at a point near k = (0.26, 0, 0), 0.06 eV further from the gap, is left out.", "Holes, at the zone-boundary point k = (0, 0.5, 0.5): the conductivity mass is 3.5, and α uses ⟨√m⟩² = 3.3, over 2 bands. Summed over the polar modes, α is 4.83, and with a mean phonon of 52 meV the length √(ħ/2mω) is 4.7 Å. The polaron is bound by 272 meV, and its mass is 14. The bands' mixing, which is left out, would make the polaron heavier. By direction and band, the masses run from about 1.2 to 8.1 or more, so one mass stands for them only roughly. So heavy a carrier, with so short a length, may really be a small polaron, which this model doesn't describe. The band is no ellipsoid, and by a rough estimate its warping could change the polaron's mass by over a fifth. None of these numbers for the holes counts as a value, since in r²SCAN another valley at a point near k = (0.41, 0.25, 0), or a flat stretch of the band, lies within 0.05 eV of their edge, and the model leaves that out.", "Each band within 0.12 eV of an edge is calculated out to 0.4 Å⁻¹ from it, and interpolated smoothly between the calculated directions. The conductivity mass is from the carriers' mean squared speed in those bands, by Boltzmann's weights. Their kT is set to two fifths of the phonons' energy, so that a parabolic band's current would be carried at that energy.", "For the coupling and the range of masses, a band is taken as a parabola in each direction, which understates α and the polaron's mass where it flattens further out. Where it doesn't reach the phonons' energy, the parabola is fitted where it comes nearest to that, and is rough. In the coupling, a split-off band counts by its Boltzmann factor at 300 K, or is left out if it's over 0.04 eV away and flat in some direction. A polaron's mass is the conductivity mass times the factor that Feynman's whole solution gives for the ellipsoid that best fits its band.", "The remaining notes are on the crystal's structure and ground state.", "Without spin–orbit coupling, a wide gap in r²SCAN of an oxide of Bi is typically within about 10% of the measured edge of absorption."]}, "run_times": {"this_property": ["r²SCAN DFPT Γ-point phonons, permittivity and Born charges with their ground state (20 atoms, 36 k-points, 144-point k-mesh for the field's response in a reduced basis): 6.2 min on 16 vCPUs (AMD EPYC).", "r²SCAN single point with band energies, 2 runs (20 atoms, 36 k-points): 14 s (bands at 56 k-points) and 21 s (bands at 105 k-points) on 16 vCPUs (AMD EPYC).", "r²SCAN single point with band energies, 7 runs (20 atoms, 36 k-points): from 23 s (bands at 10 k-points) to 6.2 min (bands at 169 k-points) on 4 vCPUs (Intel Xeon), summing to 9.9 min.", "Together these used 2.5 vCPU-hours."]}}